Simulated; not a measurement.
{"formula": "Y5RuRh2", "space_group": "Pbam", "property": "orbital make-up of the electronic states", "method": {"name": "r²SCAN, with Löwdin's projections of the states", "program": "our DFT code", "known_error": "In our tests on 61 crystals, our DFT code and VASP agreed within 0.05 eV on a centre and 1 point on a share nine times in ten, but another choice of orbitals often changes a share by 10 to 60% of itself, and typically moves a centre by 0.1 eV, or by 0.3 for an early metal's d and 0.7 for a metal's p."}, "notes": ["Our DFT code projects the states on free atoms' orbitals, made orthogonal by Löwdin's method, and our own script averages over energy, so counts and shares are approximate.", "A shell's centre is the mean energy of the middle 80% of its filled states, over all its element's atoms, and its marks are the means around their 10% and 90% points. Its count includes its share of the bonds, so a formally empty shell has one too.", "Energies are from the Fermi level, and states are counted down to −12 eV, or −17 for Y 4d. A shell may have gaps between its marks, so its centre is a mean and needn't be a level. Weight in a distant band can pull a mark far out, and the centre too.", "Densities of states are of both spins, and are converged to about 5%, except beside narrow peaks and in dips. Those at the Fermi level are averaged over about 0.1 eV, so beside a steep edge they take in its tail.", "The rest of the states lies in shells that aren't named, such as most elements' outer s, or in no orbital, as between the atoms. Most metals' empty p shells aren't projected on, so their neighbours' counts and shares take in part of that weight.", "The d shell of Y is wide enough to take in part of the neighbours' states, so its weight in the filled states and at the Fermi level can be too high."], "structure": {"cell": {"a": 7.603, "b": 11.906, "c": 4.216}, "sites": [["Y", "2a", 0, 0, 0], ["Y", "4g", 0.1651, 0.2981, 0], ["Y", "4h", 0.1759, 0.5895, 0.5], ["Ru", "2c", 0, 0.5, 0], ["Rh", "4h", 0.0353, 0.8314, 0.5]], "relaxed_in": "r²SCAN", "starting_structure": "a calculated one from the Alexandria database"}, "values": {"filled_shells": {"Y 4d": {"electrons_per_atom": 1.9, "centre_eV": -2.04, "lower_mark_eV": -3.1, "upper_mark_eV": -0.5}, "Ru 4d": {"electrons_per_atom": 7.6, "centre_eV": -2.02, "lower_mark_eV": -2.9, "upper_mark_eV": -1.4}, "Rh 4d": {"electrons_per_atom": 8.5, "centre_eV": -2.26, "lower_mark_eV": -3.0, "upper_mark_eV": -1.5}}, "states_at_the_fermi_level_per_eV_per_atom": 0.59, "mean_states_per_eV_per_atom_in_ranges_from_the_fermi_level": {"−1.5 to 0 eV": 0.51, "−0.3 to 0 eV": 0.45, "0 to 0.3 eV": 0.67, "0 to 1.5 eV": 0.92}, "shares_at_the_fermi_level_percent": {"Y 4d": 65, "Rh 4d": 10, "Ru 4d": 3, "the rest": 22}, "states_at_the_fermi_level_per_eV_per_atom_of_its_element": {"Y 4d": 0.61, "Ru 4d": 0.16, "Rh 4d": 0.23}}, "ground_state": {"method": "r²SCAN", "program": "our DFT code", "energy_above_hull_meV_per_atom": 50, "magnetic_order": "none"}, "notes_on_the_results": {"notes": ["Within 1.5 eV of the Fermi level the density of states, per eV and atom and averaged over about 0.1 eV, is highest (1.45) at the lower end of that range. Within 1.5 eV of the Fermi level it is lowest (0.29) at −0.30 eV."]}, "run_times": {"this_property": ["Our DFT code, r²SCAN single point with density of states (16 atoms, 135 k-points, 864-point k-mesh for the density of states): 90 s on 16 vCPUs (Intel Xeon)."]}}